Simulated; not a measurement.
{"material": "amorphous Ni₄₄Pt₃₁P₂₅", "nominal_atomic_percent": {"Ni": 44.0, "P": 25.0, "Pt": 31.0}, "how_its_cells_were_made": "The learned potential PET-MAD-S 1.6 cooled 6 melts of about 100 atoms (starting temperature 1600 to 1800 K) at 17 to 19 K/ps, with its pressure corrected to DFT's, to 45% of their starting temperature, and then to 300 K in a few ps. VASP, in r²SCAN at one k-point, without spin, then relaxed each glass's atoms and volume at 0 K. So fast a quench leaves more disorder than a real glass has, and the composition may really crystallise or unmix.", "cells": 6, "density": {"method": "The volume that VASP's r²SCAN gave after the learned potential's quench.", "known_error": "Against 31 measured amorphous metals it was 3% high on average, and its root-mean-square error in a change was 9%.", "g_per_cm3": 12.1}, "resistivity": {"method": "Calculated by the Kubo–Greenwood formula, in r²SCAN without spin, by our plane-wave PAW DFT code, at 500 eV on a shifted 3×3×3 mesh. The formula's delta function is broadened to a half-width of 0.1 eV at 1/e of its height. The cells' conductivities are averaged over the axes and then over the cells. The structure is VASP's relaxed one, with no thermal motion, so the temperature enters only by the Fermi function. Spin–orbit coupling, localisation beyond the cell, and a real sample's impurities, voids and surfaces are left out.", "known_error": "It narrowly missed our bar on 93 measured amorphous metals with under 40% of Mn, Fe and Co. It was about 10% low on average, and the root-mean-square error of the logarithm was 26% (32% among films), against 53% for one constant. By a split made afterwards, the 71 that are based on transition metals give 21% against 28%, with 83% of clearly different pairs in the right order, where our bar is 85%. All ten that measure over 300 µΩ cm came out at 0.4 to 0.7 of that. Only one of the 93 held nitrogen, and none was a boride or phosphide of an early transition metal.", "numerical_tests": "In tests on other cells, a 4×4×4 mesh moved seven resistivities by −2 to +7%. In PBEsol, 200 atoms moved three glasses' by about 1%, and raised a better conductor's by 19%. Our own sum on VASP's matrix elements agreed within 3% in three cells, in r²SCAN and PBEsol.", "cautions": ["Some of these results are doubtful; see the notes after them."], "at_300_k_microohm_cm": 141.0, "its_standard_error_over_the_cells": 3.0, "by_cell_microohm_cm": {"1": 131.0, "2": 151.0, "3": 136.0, "4": 142.0, "5": 141.0, "6": 149.0}, "at_other_broadenings_microohm_cm": {"0.05 eV": 145.0, "0.2 eV": 147.0, "0.4 eV": 151.0}, "notes_on_the_results": {"cautions": ["In cells 1 and 3, the program found no broadening at which the conductivity is level at 300 K.", "Among the checked alloys that were calculated at 100 to 200 µΩ cm, one constant did as well as this method (22%), so a small difference from another such alloy may not be real."]}}, "thermal_conductivity": {"method": "The electrons' part is from the same Kubo–Greenwood sums, in r²SCAN without spin, by our plane-wave PAW DFT code. The vibrations' part is by the harmonic theory of Allen and Feldman, in r²SCAN without spin, by our plane-wave PAW DFT code. That relaxed the atoms of cells 1 and 2 again, and found the force constants by perturbation theory, at 500 eV and Γ with the levels smeared by 0.2 eV. They were interpolated to 4×4×4 wavevectors, and the theory's delta function was given a standard deviation of 0.53 to 0.57 meV. The structure is frozen at every temperature. Anharmonicity and the long free paths of sound waves are left out.", "known_error": "It failed our check on 17 totals from laboratories, with a root-mean-square error of the logarithm of 44%, against 42% for a guess from one resistivity for all. Without one paper's three Fe–Sn films, whose values are indirect, those are 27 and 39%. By a split made afterwards, the seven non-magnetic ones, all bulk glasses of Zr or Pd, give 9 and 15%, but are too few to judge by. The electrons' part has the resistivity's error. In five non-magnetic glasses the vibrations' part was 0.4 to 0.8 of what the measured total leaves after the Wiedemann–Franz law. Only room temperature was compared.", "total_at_300_k_w_per_m_k": 5.46, "electrons_part_at_300_k_w_per_m_k": 5.01, "their_lorenz_number_v2_per_k2": 2.36e-08, "vibrations_part_at_300_k_w_per_m_k": 0.45, "total_by_temperature_w_per_m_k": {"100 K": 2.11, "150 K": 3.01, "200 K": 3.85, "250 K": 4.67, "300 K": 5.46, "400 K": 7.04, "500 K": 8.65, "600 K": 10.3}}, "thermopower": {"method": "The same Kubo–Greenwood sums, in r²SCAN without spin, by our plane-wave PAW DFT code.", "known_error": "It isn't converged in the mesh or the broadening, and halving or doubling that flipped its sign in about a third of 270 alloys. In three papers' nine glasses, eight of them based on Ca or Ga, its sign was right, and its root-mean-square error was 4 µV/K, against 6 for guessing zero. It didn't follow their changes with composition.", "at_300_k_microvolt_per_k": 4.4, "its_standard_error_over_the_cells": 2.0, "at_other_broadenings_microvolt_per_k": {"0.05 eV": 3.6, "0.2 eV": 2.2}}, "density_of_states": {"method": "Our sums over the same levels, in r²SCAN without spin, by our plane-wave PAW DFT code, each broadened by exp(−x²/s²) with s = 0.15 eV, and counting both spins.", "known_error": "It wasn't checked against measurements. A measured Sommerfeld coefficient is larger than the bare one, by the electrons' coupling to vibrations and spins.", "at_the_fermi_level_per_ev_and_atom": 0.52, "bare_sommerfeld_coefficient_mj_per_k2_and_mole_of_atoms": 1.2, "by_depth_below_the_fermi_level_per_ev_and_atom": {"0.5 eV": 0.97, "1 eV": 1.69, "1.5 eV": 1.81, "2 eV": 1.62, "2.5 eV": 1.42, "3 eV": 1.33, "3.5 eV": 1.18, "4 eV": 1.08, "4.5 eV": 0.99, "5 eV": 0.82, "5.5 eV": 0.59, "6 eV": 0.62, "6.5 eV": 0.57, "7 eV": 0.47, "7.5 eV": 0.44, "8 eV": 0.4}}, "thermodynamics": {"method": "Our harmonic sums over the modes of cells 1 and 2, in r²SCAN without spin, by our plane-wave PAW DFT code, at constant volume and with no part for electrons or spins.", "known_error": "They weren't checked against measurements. They leave out anharmonicity, expansion, the glass transition and the configurational entropy.", "heat_capacity_j_per_g_k": {"100 K": 0.156, "150 K": 0.198, "200 K": 0.221, "250 K": 0.235, "300 K": 0.243, "400 K": 0.252, "500 K": 0.257, "600 K": 0.259}, "vibrational_entropy_at_300_k_j_per_k_and_mole_of_atoms": 33.5, "zero_point_energy_mev_per_atom": 35.2}, "run_times": ["r²SCAN ground state and Kubo–Greenwood sums in our DFT code, 6 runs (97 to 103 atoms): 205 to 240 s each on 16 vCPUs (AMD EPYC).", "r²SCAN relaxation, perturbation theory and Allen–Feldman sums in our DFT code, 2 runs (97 to 103 atoms): 699 to 928 s each on 16 vCPUs (AMD EPYC)."]}